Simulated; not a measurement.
{"formula": "KLuW2O8", "space_group": "C2/c", "property": "band gap under pressure", "method": {"name": "r²SCAN, from cells of slightly less and more volume with the shape and atoms relaxed, at 0 K", "program": "dft", "known_error": "In our tests of r²SCAN on nine mostly stiff crystals without moments, the gap's dE/d ln V was on average 1.0 eV from the measured one and its dE/dP 7 meV per GPa, though a soft crystal's error per GPa can be many times that."}, "notes": ["The slopes leave out spin–orbit coupling, which can change them.", "The remaining notes are on the crystal's structure and ground state.", "In a wide-gap oxide of Ti, V, Nb, Ta, Mo or W, the gap in r²SCAN is typically 0 to 15% below the measured edge of absorption, by our tests."], "caution": "Some of these results are doubtful; see the notes after them.", "values": {"gap_slope_with_pressure_meV_per_GPa": null, "gap_slope_with_log_volume_eV": null, "least_direct_gap_slope_with_log_volume_eV": 0.68, "hydrostatic_bulk_modulus_GPa": 103}, "structure": {"cell": {"a": 10.631, "b": 10.242, "c": 7.49, "beta": 130.85}, "sites": [["K", "4e", 0, 0.201, 0.25], ["Lu", "4e", 0, 0.773, 0.25], ["W", "8f", 0.1978, 0.4994, 0.2353], ["O", "8f", 0.0219, 0.3903, 0.967], ["O", "8f", 0.1258, 0.0849, 0.6893], ["O", "8f", 0.1919, 0.4238, 0.4447], ["O", "8f", 0.2202, 0.1573, 0.1209]], "relaxed_in": "r²SCAN", "starting_structure": "a measured one from the Crystallography Open Database"}, "ground_state": {"method": "r²SCAN", "program": "dft", "energy_above_hull_meV_per_atom": 0, "band_gap_eV": 4.0, "band_gap_with_spin_orbit_eV": 3.94, "magnetic_order": "none"}, "notes_on_the_results": {"notes": ["With 2% less and more volume (steps of 0.02 in ln V), and the shape and atoms relaxed, the pressure changes by +2.19 and −1.92 GPa, which is a bulk modulus of 103 GPa. Each 1% of volume changes a by 0.52%, b by 0.29% and c by 0.36%, and the angles too.", "The r²SCAN gap changes by −17 meV when squeezed and by +5 meV when stretched. Those make no single slope, as the bottom of the conduction bands moves to another k-point when stretched. The squeezed side alone gives a dE/d ln V of 0.87 eV and the stretched side 0.26, and neither counts as a result.", "The least direct gap changes by −13 meV when squeezed and by +14 meV when stretched, so its dE/d ln V is 0.68 eV and its dE/dP is −6.7 meV per GPa.", "A slope of under 1 eV in the volume is within the method's error, so even its sign is unsure.", "The remaining notes are on the crystal's structure and ground state.", "Learned potentials relaxed some other structures of this formula and put them higher, and DFT didn't calculate them, so one may still be lower."]}, "run_times": {"this_property": ["r²SCAN relaxation in a fixed cell, 7 runs (24 atoms, 5×5×5 k-mesh): from 19 s (3 steps) to 39 s (6 steps) on 16 vCPUs (AMD EPYC), summing to 3.6 min.", "r²SCAN single point with band energies, 3 runs (24 atoms, bands at 53 k-points): from 11 s (3×3×3 k-mesh) to 14 s (32 k-points) on 16 vCPUs (AMD EPYC), summing to 37 s.", "Together these used 67 vCPU-minutes."]}}